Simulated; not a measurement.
{"formula": "CrOCl", "space_group": "Pmmn", "property": "phonon spectrum", "method": {"name": "harmonic phonons by finite displacements in r²SCAN+U+rVV10", "program": "The DFT code for the forces and phonopy 4.13 for the interpolation, with our own scripts for the force constants and sums", "known_error": "In our tests of r²SCAN on magnetic insulators, mostly with a U, the highest optical frequency at Γ, without any longitudinal shift, was typically 1% from the measured one and at worst 35% (17 crystals), and the entropy, which lacks the spins' part, up to 22% too low (4)."}, "notes": ["The force constants are from frozen waves at 10 distinct wavevectors, on a superlattice that is at least 10 Å across.", "The LO–TO splitting is from Born charges and ε∞ found by perturbation theory with PBEsol+U, on the crystal as relaxed in PBEsol+U, with a U of 2.8 eV on Cr, so the longitudinal modes and the highest frequency are less sure than the rest.", "The optical frequencies at Γ are without the shift of the longitudinal modes.", "The sums over the modes are given whether or not the crystal survives to each temperature, and leave out anharmonicity, thermal expansion and the spins' part.", "An instability between the calculated wavevectors could be missed, as could a weak one to a uniform strain.", "The Debye temperature is that of a Debye spectrum with the same mean frequency, and can lie far from the usual one, which rests on the sound waves.", "The dispersion's lines are in the reciprocal axes of the conventional cell, and run from Γ up to the wave that doubles the primitive cell. A point with * is interpolated, which is least sure for the lowest branches, and can make a real mode imaginary. At ζ = 0 the longitudinal modes have their shift for that direction.", "Wavevectors q are in the reciprocal axes of the conventional cell.", "The remaining notes are on the crystal's structure and ground state.", "In our tests on oxides, the gap in r²SCAN with a U missed measured ones by 0.5 eV on average, and was about as often too wide as too narrow.", "r²SCAN+U+rVV10 can choose the wrong magnetic order, or give one to a crystal that really has none."], "caution": "Some of these results are doubtful; see the notes after them.", "structure": {"origin_choice": 2, "cell": {"a": 3.19, "b": 3.858, "c": 7.706}, "sites": [["Cr", "2a", 0.25, 0.25, 0.1091], ["O", "2b", 0.25, 0.75, 0.0538], ["Cl", "2b", 0.25, 0.75, 0.6713]], "relaxed_in": "r²SCAN+U+rVV10 (U = 1 eV on Cr)", "starting_structure": "a calculated one from the Materials Project"}, "values": {"has_imaginary_modes": false, "highest_frequency_cm-1": 689, "optical_frequencies_at_gamma_cm-1": [103, 124, 174, 217, 270, 304, 308, 350, 420, 447, 469, 478, 524, 566, 632], "highest_longitudinal_frequency_at_gamma_cm-1": 660, "frequencies_at_zone_boundary_cm-1": {"q = (0, 0, 1/2)": [29, 30, 44, 91, 130, 169, 208, 275, 303, 305, 364, 419, 447, 469, 478, 524, 596, 632], "q = (1/2, 0, 0)": [92, 92, 196, 196, 234, 234, 250, 250, 323, 323, 368, 368, 471, 471, 507, 507, 576, 576], "q = (1/2, 0, 1/2)": [92, 92, 199, 199, 234, 234, 246, 246, 327, 327, 366, 366, 471, 471, 508, 508, 576, 576], "q = (0, 1/2, 1/2)": [95, 95, 148, 148, 157, 157, 297, 297, 330, 330, 395, 395, 433, 433, 485, 485, 679, 679], "q = (0, 1/2, 0)": [105, 105, 148, 148, 150, 150, 297, 297, 329, 329, 395, 395, 433, 433, 486, 486, 679, 679], "q = (1/2, 1/2, 1/2)": [113, 113, 229, 229, 237, 237, 308, 308, 330, 330, 416, 416, 418, 418, 437, 437, 670, 670], "q = (1/2, 1/2, 0)": [113, 113, 229, 229, 238, 238, 305, 305, 330, 330, 418, 418, 418, 418, 438, 438, 670, 670]}, "dispersion_cm-1": {"(ζ, 0, 0)": {"ζ = 0": [0, 0, 0, 103, 124, 174, 217, 287, 304, 308, 350, 420, 469, 479, 524, 548, 566, 632], "ζ = 1/8*": [36, 59, 94, 102, 136, 196, 211, 301, 301, 317, 350, 406, 465, 482, 534, 552, 552, 633], "ζ = 1/4*": [81, 97, 100, 160, 170, 221, 230, 289, 320, 323, 365, 369, 461, 487, 520, 551, 553, 624], "ζ = 3/8*": [88, 96, 160, 189, 202, 243, 256, 266, 323, 325, 349, 379, 463, 487, 493, 532, 564, 601], "ζ = 1/2": [92, 92, 196, 196, 234, 234, 250, 250, 323, 323, 368, 368, 471, 471, 507, 507, 576, 576]}, "(0, ζ, 0)": {"ζ = 0": [0, 0, 0, 103, 124, 174, 217, 270, 304, 308, 350, 420, 447, 469, 479, 566, 632, 660], "ζ = 1/8*": [26, 44, 71, 107, 145, 174, 216, 273, 307, 312, 353, 414, 445, 468, 473, 553, 642, 671], "ζ = 1/4*": [57, 85, 98, 117, 172, 182, 238, 279, 306, 325, 369, 401, 438, 459, 469, 528, 658, 686], "ζ = 3/8*": [88, 107, 121, 131, 164, 172, 288, 298, 303, 331, 391, 392, 432, 443, 475, 503, 669, 688], "ζ = 1/2": [105, 105, 148, 148, 150, 150, 297, 297, 329, 329, 395, 395, 433, 433, 486, 486, 679, 679]}, "(0, 0, ζ)": {"ζ = 0": [0, 0, 0, 103, 124, 174, 217, 270, 304, 308, 358, 420, 447, 469, 479, 524, 586, 632], "ζ = 1/8*": [10, 11, 17, 101, 125, 173, 216, 271, 304, 307, 359, 420, 447, 469, 478, 524, 587, 632], "ζ = 1/4*": [20, 21, 31, 97, 127, 171, 212, 272, 303, 306, 361, 419, 447, 469, 478, 524, 591, 632], "ζ = 3/8*": [27, 28, 41, 93, 129, 169, 209, 274, 303, 305, 364, 419, 447, 469, 478, 524, 594, 632], "ζ = 1/2": [29, 30, 44, 91, 130, 169, 208, 275, 303, 305, 364, 419, 447, 469, 478, 524, 596, 632]}}, "density_of_states": {"bin_width_cm-1": 40, "percent_of_modes": [0, 2, 11, 4, 7, 9, 4, 9, 10, 8, 5, 12, 4, 2, 2, 3, 6, 1]}, "mean_frequency_cm-1": 335, "mean_frequency_by_element_cm-1": {"Cr": 302, "O": 495, "Cl": 210}, "debye_temperature_of_the_mean_frequency_K": 644, "widest_gap_cm-1": 0, "zero_point_energy_meV_per_atom": 62.4, "vibrational_free_energy_meV_per_atom": {"50 K": 62, "100 K": 61, "200 K": 52, "298 K": 35, "600 K": -53, "1000 K": -226}, "vibrational_entropy_J_per_K_mol_atoms": {"50 K": 1.3, "100 K": 4.7, "200 K": 12.8, "298 K": 19.9, "600 K": 35.2, "1000 K": 47.4}, "isochoric_heat_capacity_J_per_K_mol_atoms": {"50 K": 2.8, "100 K": 7.8, "200 K": 15.7, "298 K": 19.7, "600 K": 23.4, "1000 K": 24.4}, "isochoric_specific_heat_at_298_K_J_per_g_K": 0.57, "mean_on_site_force_constant_N_per_m": {"Cr": 325, "O": 247, "Cl": 113}, "rms_displacement_along_one_axis_at_298_K_Å": {"Cr": 0.071, "O": 0.077, "Cl": 0.108}, "rms_displacement_along_one_axis_at_0_K_Å": {"Cr": 0.038, "O": 0.051, "Cl": 0.055}, "rms_displacement_by_axis_at_298_K_Å": {"Cr": {"a": 0.062, "b": 0.059, "c": 0.088}, "O": {"a": 0.072, "b": 0.06, "c": 0.095}, "Cl": {"a": 0.079, "b": 0.143, "c": 0.092}}}, "measured": ["Measured: standard entropy 68.245 J/(mol K), or 22.748 J/(K·mol of atoms) (298 K).", "Measured: standard entropy 68.245 J/(mol K) (298 K)."], "ground_state": {"method": "r²SCAN+U+rVV10", "program": "dft", "energy_above_hull_meV_per_atom": 24, "magnetic_order": "ferromagnetic", "kind_of_order_is_decided_in_this_method": false}, "notes_on_the_results": {"notes": ["The zone's boundary is listed only where a wave doubles the cell. The softest mode there has 55% of its kinetic energy on Cr, 28% on Cl and 17% on O, and moves the atoms mostly along b.", "The spectrum has no gap wider than 6 cm⁻¹.", "The displacements are rough, since they rest on long waves that slide layers, chains or molecules past one another.", "The forces are those of its calculated ferromagnetic order at 0 K.", "The remaining notes are on the crystal's structure and ground state.", "The magnetic order is undecided, since the lowest states are too close to rank with confidence.", "The gap depends on the order: in r²SCAN+U+rVV10 and on the same k-points, another state, with opposed spins and no net moment, has a gap that is 0.10 eV wider."]}, "run_times": {"this_property": ["r²SCAN+U+rVV10 single point (6 atoms, 256 k-points, spin-polarised): 13 s on 4 vCPUs (AMD EPYC).", "r²SCAN+U+rVV10 single point, 37 runs (spin-polarised): from 9 s (6 atoms, 256 k-points) to 40 s (24 atoms, 64 k-points) on 16 vCPUs (AMD EPYC), summing to 13 min.", "PBEsol+U single point (6 atoms, 100 k-points, spin-polarised): 5 s on 4 vCPUs (AMD EPYC).", "PBEsol+U relaxation (6 atoms, 100 k-points, spin-polarised, 9 steps): 19 s on 4 vCPUs (AMD EPYC).", "PBEsol+U relaxation (6 atoms, 378 k-points, spin-polarised, 2 steps): 6 s on 16 vCPUs (AMD EPYC).", "PBEsol+U single point with band energies, 3 runs (6 atoms, 378 k-points, spin-polarised): from 9 s (bands at 17 k-points) to 16 s (bands at 110 k-points) on 4 vCPUs (AMD EPYC), summing to 37 s.", "PBEsol+U DFPT permittivity and Born charges with their ground state (6 atoms, 168 k-points, further k-points of its own for the field's response, spin-polarised): 22 s on 16 vCPUs (AMD EPYC).", "phonopy, phonon spectrum and thermal properties from given force constants (6 atoms): 2 s on 4 vCPUs (AMD EPYC).", "phonopy, phonon density of states from given force constants (6 atoms): 2 s on 4 vCPUs (AMD EPYC).", "phonopy, phonon dispersion from given force constants (6 atoms): 2 s on 4 vCPUs (AMD EPYC).", "Together these used 3.6 vCPU-hours."]}}